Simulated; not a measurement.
{"material": "amorphous Ta₇₁Hf₂₁Nb₈ oxide", "family": "optical oxide films and glasses", "design": {"base": "Ta", "second": "Hf", "second_percent": 21, "third": "Nb", "third_percent": 8, "fourth": null, "fourth_percent": 0}, "nominal_atomic_percent": {"Hf": 6.19, "Nb": 2.36, "O": 70.54, "Ta": 20.91}, "method": "One cell of this glass, which learned potentials quenched from the melt and DFT then relaxed. One cell's values scatter about the glass's. Springs kept the hot anions from pairing. So fast a quench leaves more disorder than a real glass has, and the composition may really crystallise or unmix. VASP then calculated the cells in r²SCAN+rVV10 at one k-point, without spin. A cell counts as relaxed if no force is over 0.15 eV/Å. A learned potential proposes how the ions follow a strain or a field, and directions in which it slides are pinned. That can leave one cell's modulus a fifth too high. The moduli are Voigt's averages, an upper bound. Neighbours are counted within 1.32 times the cation's usual distance to its three nearest anions, and their means are over the cations. The mean bond length averages each kind of bond's median. The formation energy is from the elements' crystals and molecules, whose runs had their own cutoff and k-meshes, with no correction. The electrons' responses are plain r²SCAN's. The spectrum is of independent electrons on a finer mesh, with the empty bands raised by HSE06's shift. Tauc's line is fitted where α is 30,000 to 200,000 per cm, and no gap is given where it ends well below the cells' lowest transitions. The index is at 633 nm, from ε∞ in a finite field, with that spectrum's dispersion.", "check_against_measurements": {"summary": "Against measurements on dense films and bulk glasses of oxides and oxynitrides, this method's mean error, and its root-mean-square error in a change, were: density 1% low and 5% (45 cases); Young's modulus 18% low and 21% (29 cases); index 1% high and 3% (34 cases); dielectric constant κ 3% low and 37% (76 cases); Tauc gap 13% low and 23% (31 cases, and 1 with no value). Over amorphous materials of all sorts, they were 1% high and 2% for 50 bond lengths, and 1% high and 13% for 53 coordination numbers. No formation energy or thermal conductivity was compared.", "properties": {"density": {"bar": "met", "least_change_taken_as_resolved": "12%"}, "Young's modulus": {"bar": "missed, with an error in a change of 21% (23% among films), against a bar of 11% and 64% for predicting no change", "least_change_taken_as_resolved": "26%"}, "refractive index": {"bar": "missed, with an error in a change of 4.1% among films, against a bar of 3.5% and 19% for predicting no change", "least_change_taken_as_resolved": "7%"}, "dielectric constant κ": {"bar": "missed, with an error in a change of 37% (45% among films), against a bar of 15% and 90% for predicting no change", "least_change_taken_as_resolved": "57%"}, "Tauc gap": {"bar": "missed, with an error in a change of 23%, against a bar of 9% and 39% for predicting no change", "least_change_taken_as_resolved": "26%"}, "mean bond length": {"bar": "missed, with an error in a change of 2.7% among films, against a bar of 2% and 22% for predicting no change", "least_change_taken_as_resolved": "4%"}, "mean coordination number": {"bar": "missed, with an error in a change of 13% (15% among films), against a bar of 10% and 69% for predicting no change", "least_change_taken_as_resolved": "17%"}}}, "atoms_in_the_cell": {"Hf": 6, "Nb": 3, "O": 72, "Ta": 21}, "density_g_per_cm3": 8.018, "youngs_modulus_gpa": 128.627, "mean_coordination": 6.067, "mean_bond_length_angstrom": 2.013, "formation_energy_ev_per_atom": -3.134, "static_dielectric_constant": 20.828, "refractive_index": 2.185, "tauc_gap_ev": 4.465, "bulk_modulus_gpa": 107.5, "shear_modulus_gpa": 49.45, "electronic_dielectric_constant": 4.576, "hse06_gap_between_levels_at_gamma_ev": 4.346, "failures": [], "structure_from_the_learned_potential": {"cubic_cell_side_angstrom": 10.953, "positions_angstrom": {"Hf": [[5.669, 3.274, 1.321], [3.62, 10.677, 8.968], [3.87, 7.475, 4.434], [6.623, 1.283, 9.652], [5.857, 7.914, 7.798], [5.427, 9.779, 1.176]], "Nb": [[9.261, 1.112, 7.96], [2.033, 10.83, 2.406], [7.102, 7.962, 4.729]], "O": [[2.762, 1.79, 8.904], [6.498, 2.54, 3.185], [0.144, 8.494, 6.102], [5.257, 3.558, 5.121], [9.654, 4.978, 0.717], [3.14, 3.207, 7.001], [5.214, 2.848, 10.248], [2.81, 3.962, 10.575], [7.497, 8.595, 6.688], [0.935, 0.746, 5.616], [1.179, 9.142, 1.343], [3.104, 9.093, 5.421], [2.96, 1.114, 3.583], [8.923, 4.131, 3.825], [7.228, 8.39, 9.191], [5.041, 5.187, 0.69], [1.364, 4.214, 1.895], [5.443, 3.622, 7.816], [9.315, 10.567, 6.865], [7.69, 4.031, 5.879], [3.512, 1.075, 6.079], [10.216, 10.697, 0.726], [3.537, 10.048, 1.691], [5.393, 8.226, 3.236], [7.446, 9.731, 4.329], [5.506, 7.859, 0.694], [7.882, 6.859, 0.416], [7.65, 2.493, 8.192], [3.993, 6.209, 2.632], [9.472, 4.959, 7.048], [6.319, 5.991, 7.705], [5.449, 7.927, 5.761], [9.913, 8.662, 2.719], [9.82, 2.641, 1.419], [0.197, 3.106, 3.864], [10.098, 9.963, 9.175], [3.763, 3.386, 2.084], [1.122, 9.893, 3.792], [3.169, 6.472, 10.47], [6.414, 1.166, 5.581], [1.301, 8.27, 9.366], [2.032, 10.555, 7.527], [0.121, 1.482, 8.245], [8.813, 1.35, 10.017], [6.826, 4.741, 2.196], [1.629, 6.616, 1.369], [0.247, 5.659, 9.806], [10.526, 6.113, 2.84], [8.81, 7.04, 5.251], [10.056, 7.951, 0.068], [2.512, 3.885, 4.606], [6.221, 6.026, 4.2], [7.599, 9.945, 1.032], [9.396, 2.139, 6.265], [7.591, 10.816, 8.565], [5.123, 1.055, 8.137], [5.182, 10.828, 10.431], [8.589, 0.835, 2.92], [0.291, 5.407, 5.358], [1.31, 1.458, 1.796], [8.174, 4.959, 9.347], [3.524, 5.994, 5.724], [5.659, 0.102, 2.727], [4.274, 8.909, 8.43], [7.611, 7.468, 2.738], [6.998, 1.764, 0.704], [9.559, 7.326, 8.212], [1.883, 7.38, 3.953], [2.034, 10.638, 10.275], [2.967, 5.125, 8.264], [0.749, 3.315, 6.55], [1.213, 6.411, 7.297]], "Ta": [[9.969, 3.726, 5.53], [1.709, 1.646, 7.079], [4.979, 2.098, 6.418], [10.256, 6.742, 6.45], [1.451, 9.813, 5.764], [6.987, 0.604, 3.832], [8.648, 8.422, 1.394], [0.503, 9.634, 10.512], [5.869, 6.566, 1.996], [3.748, 3.418, 9.058], [7.305, 4.4, 7.75], [3.015, 5.312, 1.069], [2.184, 4.888, 6.303], [9.307, 6.133, 10.296], [8.941, 1.105, 0.986], [8.617, 9.176, 8.176], [10.377, 4.276, 2.381], [0.69, 7.671, 2.609], [2.169, 2.797, 3.137], [1.762, 6.485, 9.211], [6.785, 4.198, 4.188]]}}, "structure_relaxed_by_dft": {"cubic_cell_side_angstrom": 10.928, "positions_angstrom": {"Hf": [[5.651, 3.265, 1.332], [3.621, 10.642, 8.963], [3.879, 7.449, 4.423], [6.597, 1.265, 9.65], [5.834, 7.864, 7.766], [5.403, 9.744, 1.217]], "Nb": [[9.252, 1.074, 7.961], [1.959, 10.805, 2.31], [7.105, 7.944, 4.712]], "O": [[2.751, 1.768, 8.887], [6.483, 2.547, 3.189], [0.126, 8.469, 6.092], [5.278, 3.564, 5.146], [9.639, 4.991, 0.715], [3.141, 3.197, 7.002], [5.181, 2.818, 10.259], [2.785, 3.969, 10.559], [7.482, 8.568, 6.666], [0.932, 0.733, 5.584], [1.156, 9.106, 1.308], [3.114, 9.087, 5.378], [2.856, 1.06, 3.583], [8.906, 4.13, 3.79], [7.2, 8.31, 9.171], [5.037, 5.166, 0.679], [1.367, 4.236, 1.904], [5.429, 3.614, 7.838], [9.246, 10.536, 6.825], [7.733, 3.98, 5.841], [3.509, 1.084, 6.056], [10.196, 10.683, 0.725], [3.506, 10.052, 1.672], [5.373, 8.24, 3.184], [7.442, 9.713, 4.296], [5.491, 7.841, 0.655], [7.865, 6.836, 0.425], [7.616, 2.453, 8.147], [3.998, 6.19, 2.63], [9.447, 4.93, 7.05], [6.334, 5.957, 7.613], [5.441, 7.95, 5.734], [9.881, 8.678, 2.722], [9.829, 2.653, 1.396], [0.195, 3.09, 3.842], [10.067, 9.992, 9.111], [3.757, 3.375, 2.094], [1.114, 9.803, 3.738], [3.176, 6.478, 10.46], [6.41, 1.152, 5.587], [1.298, 8.27, 9.325], [2.042, 10.518, 7.5], [0.138, 1.463, 8.238], [8.774, 1.346, 9.99], [6.817, 4.74, 2.195], [1.651, 6.636, 1.411], [0.253, 5.674, 9.805], [10.499, 6.139, 2.843], [8.779, 7.007, 5.244], [10.008, 7.967, 0.025], [2.523, 3.871, 4.608], [6.178, 6.043, 4.198], [7.568, 9.944, 1.041], [9.405, 2.107, 6.259], [7.547, 10.753, 8.574], [5.103, 1.036, 8.139], [5.159, 10.794, 10.43], [8.588, 0.859, 2.926], [0.292, 5.38, 5.344], [1.327, 1.512, 1.726], [8.142, 4.92, 9.337], [3.55, 5.993, 5.745], [5.625, 0.13, 2.743], [4.255, 8.865, 8.412], [7.599, 7.447, 2.728], [6.993, 1.77, 0.721], [9.529, 7.294, 8.204], [1.887, 7.309, 3.994], [2.036, 10.629, 10.29], [2.957, 5.113, 8.251], [0.755, 3.308, 6.545], [1.204, 6.391, 7.284]], "Ta": [[9.947, 3.692, 5.506], [1.709, 1.636, 7.063], [4.983, 2.101, 6.43], [10.245, 6.71, 6.444], [1.449, 9.785, 5.729], [6.977, 0.617, 3.837], [8.632, 8.423, 1.39], [0.485, 9.621, 10.454], [5.866, 6.556, 1.966], [3.731, 3.401, 9.049], [7.326, 4.365, 7.717], [3.002, 5.309, 1.083], [2.189, 4.878, 6.284], [9.275, 6.138, 10.246], [8.922, 1.126, 1.0], [8.573, 9.138, 8.156], [10.358, 4.302, 2.363], [0.7, 7.694, 2.656], [2.163, 2.779, 3.137], [1.774, 6.477, 9.192], [6.785, 4.216, 4.174]]}}, "run_times": ["melt and quench on the learned potential PET-MAD-S 1.6 (with VASP's single points, to correct its pressure), 6 runs (98 to 102 atoms): 5,171 to 11,004 s each on 4 vCPUs (AMD EPYC).", "r²SCAN+rVV10 relaxation in VASP, 6 runs (98 to 102 atoms): 442 to 2,519 s each on 16 vCPUs (AMD EPYC, Intel Xeon).", "r²SCAN response to a field in VASP, 4 runs (98 to 102 atoms): 1,923 to 3,002 s each on 16 vCPUs (AMD EPYC, Intel Xeon).", "r²SCAN+rVV10 force constants in VASP, 4 runs (98 to 102 atoms): 547 to 1,105 s each on 16 vCPUs (AMD EPYC, Intel Xeon).", "r²SCAN+rVV10 elastic constants in VASP, 6 runs (98 to 102 atoms): 913 to 1,992 s each on 16 vCPUs (AMD EPYC, Intel Xeon).", "HSE06 levels in VASP, 4 runs (98 to 102 atoms): 302 to 462 s each on 16 vCPUs (AMD EPYC, Intel Xeon).", "r²SCAN optical spectrum in VASP, 4 runs (98 to 102 atoms): 603 to 1,102 s each on 16 vCPUs (AMD EPYC, Intel Xeon)."]}